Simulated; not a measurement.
{"formula": "(NO2)2(S3O10)", "space_group": "Cc", "property": "Bader charges", "method": {"name": "r²SCAN+rVV10, with Bader's analysis of the density", "program": "our DFT code", "known_error": "In our tests on over 100 crystals, our DFT code's and VASP's mean charges of an element differed by 0.01 e in the median, and by about 0.3 e at most, in perchlorates, where our DFT code's match a calculation with all the electrons."}, "notes": ["Sites are numbered by element in the order of the structure's list, and are given only where an element's atoms differ by 0.05 e or more.", "A Bader charge is not an oxidation state: in a salt it's usually smaller, and in an alloy it also counts how the atoms share the space.", "Our own script averages the atoms' charges, and gives any maximum of the density on a bond between two like atoms of a non-metal or metalloid to those atoms.", "The remaining notes are on the crystal's structure and ground state.", "In a crystal of molecules, the gap in r²SCAN+rVV10 was typically 35 to 45% narrower than by G₀W₀ in our tests."], "values": {"mean_charges_e": {"N": 1.05, "S": 3.92, "O": -0.99}, "charges_of_unlike_sites_e": {"O1": -1.38, "O2": -0.1, "O3": -0.1, "O4": -1.38, "O5": -1.39, "O6": -1.39, "O7": -0.08, "O8": -1.25, "O9": -1.34, "O10": -1.35, "O11": -1.25, "O12": -0.08, "O13": -1.39, "O14": -1.4}, "mean_basin_volumes_Å3": {"N": 6.1, "S": 4.0, "O": 15.6}}, "structure": {"cell": {"a": 19.249, "b": 7.055, "c": 7.485, "beta": 101.62}, "sites": [["N", "4a", 0, 0.154, 0], ["N", "4a", 0.1941, 0.3461, 0.3443], ["S", "4a", 0.1999, 0.1791, 0.842], ["S", "4a", 0.3471, 0.2225, 0.9896], ["S", "4a", 0.4944, 0.1792, 0.9963], ["O", "4a", 0.0325, 0.4969, 0.5145], ["O", "4a", 0.0582, 0.1258, 0.0244], ["O", "4a", 0.1358, 0.374, 0.3104], ["O", "4a", 0.1617, 0.0029, 0.8211], ["O", "4a", 0.1952, 0.2912, 0.0009], ["O", "4a", 0.1964, 0.2911, 0.6794], ["O", "4a", 0.2526, 0.3238, 0.3775], ["O", "4a", 0.2852, 0.0903, 0.8876], ["O", "4a", 0.347, 0.2243, 0.1794], ["O", "4a", 0.3471, 0.397, 0.8928], ["O", "4a", 0.4091, 0.0904, 0.9522], ["O", "4a", 0.4415, 0.3235, 0.4751], ["O", "4a", 0.4982, 0.2909, 0.837], ["O", "4a", 0.4987, 0.2916, 0.1595]], "relaxed_in": "r²SCAN+rVV10", "starting_structure": "a calculated one from the Materials Project"}, "ground_state": {"method": "r²SCAN+rVV10", "program": "our DFT code", "energy_above_hull_meV_per_atom": 0, "magnetic_order": "none"}, "notes_on_the_results": {"notes": ["The basins leave out 3% of the cell, where the density is under 0.001 electrons per bohr³."]}, "run_times": {"this_property": ["Our DFT code, r²SCAN+rVV10 single point with Bader charges (38 atoms, 100 k-points): 43 s on 16 vCPUs (AMD EPYC)."]}}